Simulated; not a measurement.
{"reaction": "Co(vtms)(CO)2(NO) → Co(vtms)(CO)(NO) + CO", "what": "Loss of CO from dicarbonyl(nitrosyl)(vinyltrimethylsilane)cobalt as a neutral molecule, in the gas", "ligands": {"vtms": "vinyltrimethylsilane", "CO": "carbonyl", "NO": "nitrosyl"}, "about": "Each species is calculated as one uncharged molecule in vacuum, in its lowest form found, whatever its form in a real solid, liquid or vapour. Molecules are chosen to fill series, and some have never been made.", "series": ["Loss of CO from Co(CO)2(NO)Z (Z neutral) as a neutral molecule, in the gas"], "method": {"program": "The DFT code, in Gaussian basis sets, with all electrons and scalar relativity (X2C).", "structures": "Shapes, conformers and spins were searched with the learned potential OrbMol-v2. The lowest few of each spin were then relaxed in PBE0-D3(BJ), which also gave the harmonic vibrations. That used x2c-TZVPPall on C and H, and the energies' basis on other atoms.", "energies": "Single points on those structures, each with a search for lower electronic states, in x2c-TZVPPall (quadruple zeta from K on) with added diffuse functions, and with no counterpoise correction. Open shells are unrestricted, and so is a singlet where that lowers it. Each species has the spin that is lowest in ωB97M-V, which is the main method. ωB97M(2) is a double hybrid. Its second-order term can fail badly for a partly filled d shell, above all in the first row.", "thermal_terms": "An ideal gas at 1 bar, of rigid rotors with PBE0-D3(BJ)'s unscaled harmonic vibrations. The entropy of modes under about 100 cm⁻¹ is damped by Grimme's formula. Only one conformer counts, so entropies and free energies of floppy molecules are rough. All the methods share these terms, and the spin–orbit shift.", "charges_and_bond_orders": "Intrinsic charges and spin populations come from the DFT code's own form of intrinsic atomic orbitals, and bond orders are Wiberg–Mayer indices in similar orbitals.", "spin_orbit_coupling": "Only degenerate radicals' first-order lowering is counted, from their PBE0 orbitals, or for a free atom from the DFT code's built-in PBE atom."}, "check_against_measurements": "On 25 measured binding enthalpies of neutral ligands (mostly CO on transition metals, and amines and ethers on group 13), ωB97M-V is off by a mean of 13 kJ/mol (12%), and misses the marks that were set beforehand. Its changes between like molecules are 52% off, and 23 of the 27 clear ones have the right sign. The other methods' mean errors are PBE0-D3(BJ) 14% (a miss), r²SCAN-D4 17% (a miss), ωB97M(2) 27% (a miss), CCSD(T) 9.9% on 18. CCSD(T)'s leaves out 2 cases with a free Cu atom or opposed spins, withheld by a rule made after this check showed that such values can be far off.", "check_of_the_search": "Of 139 random reactions that were searched again, with 2.5 times the effort and other random starts, 0 of 263 species and 2 of 32 saddles came out over 4 kJ/mol lower. The largest fall in a barrier was 41 kJ/mol (13%). The reaction enthalpies moved by a mean of 0.1 kJ/mol (0.04%). That leaves out 1 whose repeat hadn't ended.", "doubts": ["Some of these results are doubtful; see the notes after them."], "products_less_reactants": {"enthalpy_at_298_K_kJ_per_mol": {"ωB97M-V": 77.7, "PBE0-D3(BJ)": 100.6, "r²SCAN-D4": 144.0, "ωB97M(2)": 184.6}, "agreement": "The 4 values agree on its sign. They span 107 kJ/mol, or 138% of ωB97M-V's.", "no_value": {"CCSD(T)": "A species has opposed spins, which this run wasn't set up to hold."}, "its_parts_kJ_per_mol": {"ωB97M-V electronic energy": 85.6, "spin–orbit shift": 0.0, "PBE0-D3(BJ) zero-point energy": -10.8, "heating to 298 K": 2.9}, "PBE0-D3(BJ)_entropy_at_298_K_J_per_mol_K": 158, "ωB97M-V_Gibbs_energy_at_1_bar_kJ_per_mol": {"298 K": 31, "500 K": -2, "700 K": -34}, "D3(BJ)_dispersion's_part_of_PBE0's_value_kJ_per_mol": 11.8}, "the_broken_bond_in_PBE0-D3(BJ)": {"ligand": "CO", "distances_Å": {"Co–C": 1.786}, "bond_order": 0.71, "relaxed_force_constant_N_per_m": 242, "ligand's_intrinsic_charge_e": -0.16, "ligand's_Bader_charge_e": -0.16, "electronic_energy_to_part_the_unrelaxed_fragments_kJ_per_mol": 173, "their_relaxation_afterwards_kJ_per_mol": {"the rest": -64, "the ligand": -1}}, "ceilings_on_the_rate": {"method": "A rough ceiling, as no path was searched: the equilibrium constant, times the rate at which the two products would rejoin if every collision of hard spheres 5 Å across did so, and at most kT/h. A barrier to rejoining, a change of spin or the need to line up makes the real rate lower, perhaps by powers of ten. It's the forward rate alone, in the high-pressure limit, so a small molecule at a reactor's pressure can be far slower, and a surface far faster. The rates aren't checked against measurements, and an error of 10 kJ/mol changes one 8-fold at 300 °C. The methods share their entropies, whose error can be tenfold too, and isn't in the spread.", "200 °C": {"log10_of_the_rate_per_s": {"ωB97M-V": 9.6, "PBE0-D3(BJ)": 7.1, "r²SCAN-D4": 2.3, "ωB97M(2)": -2.2}, "spread_across_methods_in_powers_of_ten": 11.8, "in_ωB97M-V": {"set_by": "the products' parting", "ΔH_kJ_per_mol": 77, "log10_of_the_prefactor_of_exp(−ΔH/RT)_per_s": 18.1}}, "300 °C": {"log10_of_the_rate_per_s": {"ωB97M-V": 11.1, "PBE0-D3(BJ)": 9.0, "r²SCAN-D4": 5.1, "ωB97M(2)": 1.4}, "spread_across_methods_in_powers_of_ten": 9.7, "in_ωB97M-V": {"set_by": "the products' parting", "ΔH_kJ_per_mol": 76, "log10_of_the_prefactor_of_exp(−ΔH/RT)_per_s": 18.0}}, "400 °C": {"log10_of_the_rate_per_s": {"ωB97M-V": 12.1, "PBE0-D3(BJ)": 10.4, "r²SCAN-D4": 7.0, "ωB97M(2)": 3.8}, "spread_across_methods_in_powers_of_ten": 8.3, "in_ωB97M-V": {"set_by": "the products' parting", "ΔH_kJ_per_mol": 75, "log10_of_the_prefactor_of_exp(−ΔH/RT)_per_s": 18.0}}}, "species": [{"species": "Co(vtms)(CO)2(NO)", "name": "dicarbonyl(nitrosyl)(vinyltrimethylsilane)cobalt", "formula": "C7H12CoNO3Si", "spin": "singlet", "⟨S²⟩_in_ωB97M-V": 0.691, "starts_relaxed": {"by the learned potential": 32, "by DFT, until clearly higher": 3}, "in_PBE0-D3(BJ)": {"bonds_to_the_centre": [{"ligand": "vtms", "count": 1, "binds": "by 2 of its 2 possible donor atoms", "distances_Å": {"Co–C": [2.133, 2.148]}, "sum_of_those_bonds'_orders": 0.54, "ligand's_intrinsic_charge_e": -0.13}, {"ligand": "CO", "count": 2, "distances_Å": {"Co–C": 1.784}, "bond_order": 0.72, "relaxed_force_constant_N_per_m": 244, "ligand's_intrinsic_charge_e": -0.16}, {"ligand": "NO", "count": 1, "distances_Å": {"Co–N": 1.669}, "bond_order": 0.98, "relaxed_force_constant_N_per_m": 288, "ligand's_intrinsic_charge_e": -0.3}], "angles_degrees": {"C–Co–C": [102], "C–Co–N": [114, 115], "C–Co–vtms": [104], "N–Co–vtms": [117]}, "centre's_charge_e": {"intrinsic": 0.76, "Bader": 0.72}, "centre's_intrinsic_spin_population": 1.0, "dipole_moment_D": 2.21, "highest_filled_level_eV": -6.53, "orbital_gap_eV": 4.82, "zero_point_energy_kJ_per_mol": 471.9, "entropy_at_298_K_J_per_mol_K": 568, "strongest_harmonic_infrared_bands_[cm⁻¹,km/mol]": [[856, 127], [866, 180], [1884, 990], [2112, 906], [2150, 679]], "atoms_Å": "Co 0.000 0.000 0.000; C -0.908 1.909 0.291; C -1.738 0.949 0.833; Si -3.291 0.283 0.007; C -3.381 -1.581 0.140; C -4.733 1.028 0.947; C -3.359 0.835 -1.778; H -1.056 2.265 -0.722; H -0.288 2.539 0.919; H -1.693 0.835 1.915; H -4.355 -1.939 -0.200; H -3.250 -1.909 1.174; H -2.612 -2.064 -0.465; H -4.713 0.736 1.999; H -5.685 0.693 0.527; H -4.711 2.119 0.902; H -2.533 0.441 -2.370; H -4.288 0.484 -2.233; H -3.348 1.925 -1.856; C 1.592 0.753 0.283; O 2.623 1.205 0.444; C -0.070 -1.200 1.321; O -0.101 -1.986 2.142; N -0.189 -0.639 -1.530; O -0.155 -1.195 -2.545"}}, {"species": "Co(vtms)(CO)(NO)", "name": "carbonyl(nitrosyl)(vinyltrimethylsilane)cobalt", "formula": "C6H12CoNO2Si", "spin": "singlet", "⟨S²⟩_in_ωB97M-V": 0.937, "starts_relaxed": {"by the learned potential": 32, "by DFT, until clearly higher": 4}, "in_PBE0-D3(BJ)": {"bonds_to_the_centre": [{"ligand": "vtms", "count": 1, "binds": "by 2 of its 2 possible donor atoms", "distances_Å": {"Co–C": [2.022, 2.057]}, "sum_of_those_bonds'_orders": 0.72, "ligand's_intrinsic_charge_e": -0.27}, {"ligand": "CO", "count": 1, "distances_Å": {"Co–C": 1.78}, "bond_order": 0.78, "relaxed_force_constant_N_per_m": 261, "ligand's_intrinsic_charge_e": -0.14}, {"ligand": "NO", "count": 1, "distances_Å": {"Co–N": 1.664}, "bond_order": 1.0, "relaxed_force_constant_N_per_m": 331, "ligand's_intrinsic_charge_e": -0.3}], "angles_degrees": {"C–Co–N": [115], "C–Co–vtms": [113], "N–Co–vtms": [132]}, "centre's_charge_e": {"intrinsic": 0.71, "Bader": 0.74}, "centre's_intrinsic_spin_population": -1.26, "dipole_moment_D": 2.11, "highest_filled_level_eV": -6.5, "orbital_gap_eV": 4.43, "zero_point_energy_kJ_per_mol": 447.7, "entropy_at_298_K_J_per_mol_K": 529, "strongest_harmonic_infrared_bands_[cm⁻¹,km/mol]": [[855, 122], [865, 195], [1273, 78], [1883, 810], [2132, 972]], "atoms_Å": "Co 0.000 0.000 0.000; C 0.417 -1.719 -1.049; C 1.064 -1.710 0.185; Si 0.483 -2.667 1.691; C -1.390 -2.669 1.748; C 1.194 -1.892 3.236; C 1.105 -4.430 1.535; H -0.508 -2.269 -1.192; H 0.939 -1.470 -1.968; H 2.106 -1.389 0.188; H -1.822 -3.095 0.839; H -1.784 -1.658 1.868; H -1.744 -3.269 2.590; H 0.951 -2.495 4.113; H 2.283 -1.825 3.173; H 0.805 -0.886 3.399; H 0.797 -5.031 2.395; H 0.713 -4.905 0.633; H 2.195 -4.458 1.481; C -1.039 0.644 -1.294; O -1.707 1.089 -2.100; N 0.164 0.992 1.326; O 0.221 1.735 2.218"}}, {"species": "CO", "name": "carbon monoxide", "formula": "CO", "smiles": "[C-]#[O+]", "spin": "singlet"}], "notes_on_the_results": {"doubts": ["Without the double hybrid the functionals' values of the reaction energy still span 66 kJ/mol, and no CCSD(T) decides between them.", "The reaction energy by ωB97M(2) lies 41 kJ/mol outside the range of ωB97M-V, PBE0-D3(BJ) and r²SCAN-D4. Either side may be wrong, as where one determinant describes a species badly.", "In ωB97M-V, Co(vtms)(CO)2(NO) is a mixture of spins (⟨S²⟩ is 0.69, against 0.00 for a pure singlet), and its energy isn't corrected for that.", "The DFT code warned of Co(vtms)(CO)2(NO) in r²SCAN-D4 (changed spin), so that method's value is less sure.", "In ωB97M-V, Co(vtms)(CO)(NO) is a mixture of spins (⟨S²⟩ is 0.94, against 0.00 for a pure singlet), and its energy isn't corrected for that.", "The DFT code warned of Co(vtms)(CO)(NO) in r²SCAN-D4 (changed spin), so that method's value is less sure."]}, "run_times": ["search over shapes, conformers and spins, with the learned potential OrbMol-v2, 3 runs (2 to 25 atoms): 11 to 305 s each on 4 vCPUs (AMD EPYC, Intel Xeon).", "PBE0-D3(BJ) relaxations and vibrations, in the DFT code (25 atoms): 2,477 s on 16 vCPUs (AMD EPYC).", "single points in four functionals, with PBE0's charges and bond orders, in the DFT code (25 atoms): 474 s on 16 vCPUs (AMD EPYC).", "PBE0-D3(BJ) relaxations and vibrations, in the DFT code (23 atoms): 4,309 s on 8 vCPUs (AMD EPYC).", "single points in four functionals, with PBE0's charges and bond orders, in the DFT code (23 atoms): 924 s on 8 vCPUs (AMD EPYC).", "PBE0-D3(BJ) relaxations and vibrations, in the DFT code (2 atoms): 6 s on 4 vCPUs (AMD EPYC).", "single points in four functionals, with PBE0's charges and bond orders, in the DFT code (2 atoms): 9 s on 4 vCPUs (AMD EPYC).", "CCSD(T) in a triple-zeta basis, and MP2 in a quadruple-zeta one, in the DFT code, 2 runs (23 to 25 atoms): 117 to 168 s each on one H200.", "CCSD(T) in a triple-zeta basis, and MP2 in a quadruple-zeta one, in the DFT code, 2 runs (23 to 25 atoms): 105 to 181 s each on one H100.", "CCSD(T) in a triple-zeta basis, and MP2 in a quadruple-zeta one, in the DFT code (2 atoms): 3 s on 4 vCPUs (AMD EPYC).", "PBE0-D3(BJ) single points of the two unrelaxed fragments, in the DFT code (23 atoms): 173 s on 8 vCPUs (AMD EPYC)."]}